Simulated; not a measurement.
{"formula": "Ti2Co5GaB2", "space_group": "P4/mbm", "property": "magnetic moments under pressure", "method": {"name": "r²SCAN, from cells of slightly less and more volume with the shape and atoms relaxed, at 0 K", "program": "dft", "known_error": "In our tests of r²SCAN on three strongly magnetic metals, the net moment's fall with pressure was within 12% of the measured one in two of them, but three times too small in YFe₂, and in 29 crystals whose d ln m/d ln V was 1 or more, another meta-GGA found no magnetic order in half, and typically differed by a factor of two in the rest."}, "notes": ["The remaining notes are on the crystal's structure and ground state.", "r²SCAN puts the magnetic metals Cr, Fe and Co too low in energy beside many of their compounds, so one that has been made can seem unstable, most of all where that element is among its competing phases.", "r²SCAN can give a metal moments that are too large, or that the real one lacks, and can choose the wrong order."], "values": {"log_moment_slope_with_log_volume": 3.97, "hydrostatic_bulk_modulus_GPa": 227}, "structure": {"cell": {"a": 8.467, "c": 2.913}, "sites": [["Ti", "4g", 0.1754, 0.6754, 0], ["Co", "2c", 0, 0.5, 0.5], ["Co", "8j", 0.0701, 0.2203, 0.5], ["Ga", "2a", 0, 0, 0], ["B", "4g", 0.3791, 0.8791, 0]], "relaxed_in": "r²SCAN", "starting_structure": "a calculated one from the Alexandria database"}, "ground_state": {"method": "r²SCAN", "program": "dft", "energy_above_hull_meV_per_atom": 51, "magnetic_order": "ferromagnetic"}, "notes_on_the_results": {"notes": ["With 2% less and more volume (steps of 0.02 in ln V), and the shape and atoms relaxed, in the same magnetic order, the pressure changes by +4.75 and −4.32 GPa, which is a bulk modulus of 227 GPa. Each 1% of volume changes a by 0.34% and c by 0.32%.", "The integral of the spin density's size, which is 0.31 μB per atom, changes by −7.39% when squeezed and by +8.50% when stretched, so d ln m/d ln V is 3.97. The net moment changes by −0.001 and −0.003 μB per formula unit."]}, "run_times": {"this_property": ["r²SCAN relaxation in a fixed cell, 5 runs (20 atoms, 396 k-points, spin-polarised): from 61 s (2 steps) to 1.9 min (4 steps) on 16 vCPUs (Intel Xeon), summing to 7.5 min."]}}